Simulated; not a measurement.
{"formula": "CrPd6Au3", "space_group": "P2_1/m", "property": "Mössbauer parameters", "of": {"nucleus": "197Au"}, "method": {"name": "r²SCAN", "program": "dft", "known_error": "Those of linear gold(I) were 11 to 38% too small, and those of square-planar gold(III) up to 1.9 mm/s off, most of all where the measured one is near zero. These runs use the DFT code's usual PAW data, as the ground state did."}, "notes": ["The hyperfine field rests on the calculated magnetic order, leaves out its orbital and dipolar parts, which can be as large, and isn't given as a value. It has hardly been tested at this nucleus, and may be several times off.", "Spin–orbit coupling is left out, which can move the gradients at and beside Au. In our tests it moved some heavy elements' by next to nothing, and Bi's in Bi₂Se₃ by over half.", "The gradients are those of the magnetic state, whose order, uneven filling of the orbitals or slight distortion can give a site a gradient or an asymmetry that the structure's symmetry forbids.", "The remaining notes are on the crystal's structure and ground state.", "r²SCAN puts the magnetic metals Cr, Fe and Co too low in energy beside many of their compounds, so one that has been made can seem unstable, most of all where that element is among its competing phases.", "r²SCAN can give a metal moments that are too large, or that the real one lacks, and can choose the wrong order."], "caution": "Some of these results are doubtful; see the notes after them.", "values": {"sites": {"Au1": {"isomer_shift_mm_per_s": null, "quadrupole_splitting_mm_per_s": 0.15, "Vzz_1e21_V_per_m2": 1.29, "asymmetry": 0.69, "Vzz_axis": "at 78° to its shortest bond (to Pd)", "contact_hyperfine_field_T": null}, "Au2": {"isomer_shift_mm_per_s": null, "quadrupole_splitting_mm_per_s": 0.18, "Vzz_1e21_V_per_m2": 1.72, "asymmetry": 0.04, "Vzz_axis": "towards a neighbouring Pd", "contact_hyperfine_field_T": null}, "Au3": {"isomer_shift_mm_per_s": null, "quadrupole_splitting_mm_per_s": 0.29, "Vzz_1e21_V_per_m2": 2.72, "asymmetry": 0.33, "Vzz_axis": "at 34° to its shortest bond (to Pd)", "contact_hyperfine_field_T": null}}}, "structure": {"cell": {"a": 7.425, "b": 4.635, "c": 9.772, "beta": 111.07}, "sites": [["Cr", "2e", 0.1171, 0.25, 0.077], ["Pd", "2e", 0.1089, 0.25, 0.5712], ["Pd", "2e", 0.3038, 0.25, 0.3659], ["Pd", "2e", 0.4977, 0.25, 0.1693], ["Pd", "2e", 0.5121, 0.25, 0.6737], ["Pd", "2e", 0.7206, 0.25, 0.9734], ["Pd", "2e", 0.9124, 0.25, 0.7816], ["Au", "2e", 0.3131, 0.25, 0.8717], ["Au", "2e", 0.7043, 0.25, 0.4737], ["Au", "2e", 0.9085, 0.25, 0.2714]], "relaxed_in": "r²SCAN", "starting_structure": "a calculated one from the Alexandria database"}, "ground_state": {"method": "r²SCAN", "program": "dft", "energy_above_hull_meV_per_atom": 37, "magnetic_order": "antiferromagnetic"}, "notes_on_the_results": {"notes": ["The parameters are for atoms at rest. Velocities are for the γ ray of 77.3 keV. The splitting has the sign of eQVzz, for the ground level's tabulated quadrupole moment Q of +547 mb (Stone, IAEA, INDC(NDS)-0833, 2021). A site's number counts its element's sites in the structure's order.", "At Au1 the isomer shift comes out as +1.11 mm/s.", "At Au1, a coarser mesh of k-points changes the quadrupole splitting by 0.02 mm/s.", "At Au1 the calculation gives a contact hyperfine field of size 9.2 T.", "At Au2 the isomer shift comes out as +0.97 mm/s.", "At Au2, a coarser mesh of k-points changes the quadrupole splitting by 0.02 mm/s.", "At Au2 the calculation gives a contact hyperfine field of size 9.3 T.", "At Au3 the isomer shift comes out as +0.96 mm/s.", "At Au3, a coarser mesh of k-points changes the quadrupole splitting by 0.02 mm/s.", "At Au3 the calculation gives a contact hyperfine field of size 10.1 T.", "By Löwdin's projections in the DFT code, Au1's d orbitals hold 9.73 electrons, and dxy + dx²−y² − (dxz + dyz)/2 − dz² is +0.02, with z along the axis of Vzz; Au2's d orbitals hold 9.73 electrons, and dxy + dx²−y² − (dxz + dyz)/2 − dz² is 0.00, with z along the axis of Vzz; Au3's d orbitals hold 9.72 electrons, and dxy + dx²−y² − (dxz + dyz)/2 − dz² is +0.01, with z along the axis of Vzz. These counts move charge from anions to cations, so they compare only between sites with like neighbours, and to about 0.03 electron. A positive imbalance makes Vzz more positive, but uneven p orbitals, which aren't counted, often outweigh it.", "The isomer shift is against a source in Pt, from the density at the nucleus by a straight line that is fitted to the measured shifts of 12 sites. It misses those by nearly a fifth of their range, so the shift isn't given as a value."]}, "run_times": {"this_property": ["r²SCAN single point with electric field gradients (40 atoms, 160 k-points, spin-polarised): 11 min on 16 vCPUs (Intel Xeon).", "r²SCAN single point with electric field gradients on a coarser k-mesh as a check (40 atoms, 96 k-points, spin-polarised): 2.6 min on 16 vCPUs (Intel Xeon).", "r²SCAN single point (40 atoms, 140 k-points, spin-polarised): 4.6 min on 16 vCPUs (AMD EPYC).", "Together these used 5.0 vCPU-hours."]}}